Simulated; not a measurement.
{"formula": "Cu2ZnSiTe2S2", "space_group": "C2", "property": "point defect", "of": {"defect": "N on S's site"}, "method": {"name": "HSE06 supercell at one k-point, with the atoms held where r²SCAN left them after a search in PBEsol, and corrected for its size", "program": "VASP 6.6.1, with our DFT code for the band gap and the permittivities, and pydefect 0.10.1 for the correction"}, "notes": ["Charges from +1 to −1 were calculated, in a supercell of 48 atoms whose images lie 10.5 Å apart. There, at one mean-value k-point, away from Γ, VASP relaxed nine defect structures with PBEsol, and then, with r²SCAN, the best at each charge that the defect held. A relaxation stops, often at its first step in the second functional, once it is predicted to gain under 4 meV more in the first or 8 meV in the second, and that gain is counted. One that runs out of steps may have up to 50 meV left. The size correction (after Kumagai and Oba) uses a static permittivity of 10.8 to 11.4 by axis.", "Only the nearest neighbours are listed, so longer bonds may be left out.", "The remaining notes are on the crystal's structure and ground state.", "r²SCAN puts Cu's and Ag's filled d levels too high, so such a compound's gap is typically 0.6 to 1.1 eV too narrow, and can close."], "caution": "Some of these results are doubtful; see the notes after them.", "values": {"host_band_gap_eV": 1.78, "stable_charges": [0, -1], "transition_levels": [{"charges": "0/-1", "above_valence_band_eV": null, "below_conduction_band_eV": null}]}, "structure": {"cell": {"a": 12.405, "b": 5.602, "c": 5.575, "beta": 115.35}, "sites": [["Cu", "4c", 0.2496, 0, 0.3062], ["Zn", "2a", 0, 0.4745, 0], ["Si", "2b", 0, 0.0402, 0.5], ["Te", "4c", 0.1335, 0.7689, 0.871], ["S", "4c", 0.1192, 0.245, 0.383]], "relaxed_in": "r²SCAN", "starting_structure": "a calculated one from the Open Quantum Materials Database"}, "ground_state": {"method": "r²SCAN", "program": "our DFT code", "energy_above_hull_meV_per_atom": 54, "magnetic_order": "none"}, "notes_on_the_results": {"notes": ["VASP then ran HSE06 on three of the defect's structures and on the perfect cell, with the atoms held. Those are the states that were stable in r²SCAN or might become so, and the hybrid hasn't tested any other charge. The valence-band top is the perfect cell's highest level, moved by r²SCAN's step from its k-point to the true top, and the gap of 1.8 eV is HSE06's by our DFT code. These values leave out spin–orbit coupling, which narrows the ground state's gap by 0.07 eV.", "A carrier that is widely spread in r²SCAN isn't shown to be localised in the hybrid. In so small a cell its exchange with itself and the size correction then make its level too deep, so that isn't settled. In our tests such acceptors came out 0.15 to 0.35 eV deeper than measured.", "As the Fermi level rises through the gap, the defect's charge goes from 0 to −1. (0/−1) isn't settled, and came out 0.42 eV above the valence-band top and 1.36 eV below the conduction-band bottom. No positive state was found to be stable in the gap (though the crossing (+1/0) lies only 0.15 eV inside the valence band).", "Counting from the valence-band top, the study from r²SCAN's energies, in the same gap, has (0/−1) at 0.22 eV.", "At a charge of −1, it has 1 Si at 1.69 Å, 1 Zn at 1.98 Å and 2 Cu at 2.01 Å, where S had 1 Si at 2.18 Å, 2 Cu at 2.30 Å and 1 Zn at 2.39 Å. At a charge of 0, with one unpaired electron and 56% of the atoms' spin on two Cu and one N, it has 1 Si at 1.70 Å, 2 Cu at 1.92 to 1.99 Å and 1 Zn at 2.01 Å, where S had 1 Si at 2.18 Å, 2 Cu at 2.30 Å and 1 Zn at 2.39 Å, and lies 0.3 Å off the site, and one Cu atom has moved 0.9 Å towards the defect's site."], "on_the_method": {"known_error": "Only two deep acceptors' levels were checked, which were 0.06 and 0.13 eV deeper than measured."}}, "run_times": {"this_property": ["Our DFT code, r²SCAN single point (8 atoms, 48 k-points): 9 s on 4 vCPUs (Intel Xeon 6975P-C).", "Our DFT code, HSE06 single point with band energies (8 atoms, 100 k-points, bands at 3 k-points): 2.0 min on 16 vCPUs (AMD EPYC).", "Our DFT code, r²SCAN single point with band energies (8 atoms, 135 k-points, bands at 4 k-points): 13 s on 4 vCPUs (AMD EPYC).", "Our DFT code, r²SCAN DFPT Γ-point phonons, permittivity and Born charges with their ground state (8 atoms, 128 k-points, further k-points of its own for the field's response): 2.9 min on 4 vCPUs (AMD EPYC 9R45).", "pydefect, finite-size charge corrections, 10 runs: 2 to 4 s each on 4 vCPUs (Intel Xeon), summing to 30 s.", "Its runs, timed or not, include those on the perfect crystal, and the semilocal search for the defect's structures."]}}